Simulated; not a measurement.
{"formula": "Sr2Ir12Si7", "space_group": "P-6", "property": "Mössbauer parameters", "of": {"nucleus": "193Ir"}, "method": {"name": "r²SCAN", "program": "dft", "known_error": "These runs use's own PAW data, which differ from the ground state's."}, "notes": ["Spin–orbit coupling is left out, which can move the gradients at and beside Ir. In our tests it moved some heavy elements' by next to nothing, and Bi's in Bi₂Se₃ by over half.", "Where the asymmetry is near 1, the signs and Vzz's axis say little."], "values": {"sites": {"Ir1": {"isomer_shift_mm_per_s": -0.17, "quadrupole_splitting_mm_per_s": -2.61, "Vzz_1e21_V_per_m2": -16.9, "asymmetry": 0.06, "Vzz_axis": "at right angles to c (towards a neighbouring Si)"}, "Ir2": {"isomer_shift_mm_per_s": -0.1, "quadrupole_splitting_mm_per_s": -0.66, "Vzz_1e21_V_per_m2": -4.26, "asymmetry": 0.06, "Vzz_axis": "at right angles to c"}, "Ir3": {"isomer_shift_mm_per_s": -0.25, "quadrupole_splitting_mm_per_s": -1.86, "Vzz_1e21_V_per_m2": -11.3, "asymmetry": 0.65, "Vzz_axis": "at right angles to c (towards a neighbouring Si)"}, "Ir4": {"isomer_shift_mm_per_s": -1.36, "quadrupole_splitting_mm_per_s": 2.21, "Vzz_1e21_V_per_m2": 12.7, "asymmetry": 0.91, "Vzz_axis": "at right angles to c"}}, "mean_isomer_shift_mm_per_s": -0.47}, "structure": {"cell": {"a": 9.708, "c": 3.919}, "sites": [["Sr", "1a", 0, 0, 0], ["Sr", "1d", "1/3", "2/3", 0.5], ["Ir", "3j", 0.1017, 0.3935, 0], ["Ir", "3j", 0.3962, 0.2169, 0], ["Ir", "3k", 0.0526, 0.771, 0.5], ["Ir", "3k", 0.5375, 0.1046, 0.5], ["Si", "1e", "2/3", "1/3", 0], ["Si", "3j", 0.0736, 0.6262, 0], ["Si", "3k", 0.2669, 0.043, 0.5]], "relaxed_in": "r²SCAN", "starting_structure": "a calculated one from the Alexandria database"}, "ground_state": {"method": "r²SCAN", "program": "dft", "energy_above_hull_meV_per_atom": 0, "magnetic_order": "none"}, "notes_on_the_results": {"notes": ["The parameters are for atoms at rest. Velocities are for the γ ray of 73 keV. The splitting has the sign of eQVzz, for the ground level's tabulated quadrupole moment Q of +751 mb (Stone, IAEA, INDC(NDS)-0833, 2021). A site's number counts its element's sites in the structure's order.", "By Löwdin's projections in the DFT code, Ir1's d orbitals hold 8.08 electrons, and dxy + dx²−y² − (dxz + dyz)/2 − dz² is −0.02, with z along the axis of Vzz; Ir3's d orbitals hold 8.08 electrons, and dxy + dx²−y² − (dxz + dyz)/2 − dz² is +0.09, with z along the axis of Vzz; Ir4's d orbitals hold 8.06 electrons, and dxy + dx²−y² − (dxz + dyz)/2 − dz² is −0.02, with z along the axis of Vzz. These counts move charge from anions to cations, so they compare only between sites with like neighbours, and to about 0.03 electron. A positive imbalance makes Vzz more positive, but uneven p orbitals, which aren't counted, often outweigh it.", "The isomer shift is against Ir metal, from the density at the nucleus by a straight line that is fitted to the measured shifts of 7 sites. So few sites make the known error itself unsure, and five of them are complex ions, which we calculated in salts of our own choice."]}, "run_times": {"this_property": ["r²SCAN single point with electric field gradients (21 atoms, 784 k-points): 3.4 min on 4 vCPUs (Intel Xeon).", "r²SCAN single point with electric field gradients on a coarser k-mesh as a check (21 atoms, 325 k-points): 52 s on 4 vCPUs (Intel Xeon).", "r²SCAN single point (21 atoms, 325 k-points): 29 s on 16 vCPUs (AMD EPYC).", "Together these used 25 vCPU-minutes."]}}